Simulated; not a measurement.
{"formula": "BN", "space_group": "F-43m", "property": "the optical frequencies, with the atoms that move in each", "method": {"name": "lattice dynamics at Γ, starting from the crystal as relaxed in optB86b-vdW", "program": "VASP 6.6.1", "run_in": "optB86b-vdW", "as_run": ["VASP calculated the vibrations at Γ from displacements in optB86b-vdW, for the relaxed crystal."], "in_general": "The harmonic frequencies at the zone centre of the primitive cell are calculated in the ground state's own method and magnetic order, for a metal or an insulator. They leave out the longitudinal shift, anharmonicity and the rest of the zone, so they can't show that a crystal is stable. Against 15 or more crystals' measurements, r²SCAN's and HSE06's highest frequency was typically 2 or 3% off, more if soft. Our DFT code gives the force constants, or VASP the forces on displaced atoms, from which our own scripts take them. The scripts impose the crystal's symmetry and the acoustic sum rule, and find the modes."}, "notes": ["VASP calculated the vibrations at Γ from displacements in optB86b-vdW, for the relaxed crystal."], "structure": {"cell": {"a": 3.622}, "sites": [["B", "4a", 0, 0, 0], ["N", "4c", 0.25, 0.25, 0.25]], "relaxed_in": "optB86b-vdW", "starting_structure": "a measured one from the Crystallography Open Database"}, "values": {"lowest_optical_vibration_at_Γ_in_cm⁻¹": 1031, "highest_vibration_at_Γ_without_the_longitudinal_shift_in_cm⁻¹": 1031}, "notes_on_the_results": {"notes": ["Optical vibrations at Γ in cm⁻¹: 1031 (×3). Its kinetic energy is 56% B and 44% N. In a polar crystal these are the transverse frequencies.", "Each element's frequency in cm⁻¹, if one of its atoms moved in every primitive cell, all in step, with the other atoms held, as a root mean square over sites and directions: B 774 and N 680. That leaves out the forces between an atom and its own copies, the nearest 2.6 Å away, so an atom that moved alone could be far faster. The root mean square of all the frequencies at Γ, with the three acoustic ones as zero, is 729 cm⁻¹."]}, "run_times": {"this_calculation": ["VASP, optB86b-vdW forces in one displaced cell for Γ phonons, 2 runs (2 atoms, 9×9×9 k-mesh): 12 to 14 s each on 16 vCPUs (AMD EPYC)."]}}